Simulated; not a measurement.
{"material": "amorphous SrTiO₃", "defect": "interstitial Cu", "method": "These results are calculated by density functional theory, in the hybrid HSE06 unless a key names another functional. The film is modelled by 6 periodic cells, with no surface, which were chosen from 8 for a low energy and a wide gap. First the learned potential PET-MAD-S 1.6 quenched them from the melt at about 60 K/ps, with springs to keep hot anions from pairing. r²SCAN then aged each by keeping whichever of over 100 local disturbances lowered it, and r²SCAN+rVV10 relaxed it to zero stress. Plain r²SCAN then relaxed its atoms once more. Each site is a random hollow of a cell. The film only relaxes about the defect, and isn't melted or annealed with it, so an impurity that was there during growth may be bonded otherwise. The search can move the defect by a bond or more, and to another place at each charge. Our plane-wave PAW DFT code relaxed each charge at fixed volume and spin, first in r²SCAN (500 eV) from distorted starts and from the neighbouring charges' structures, and then in HSE06 (450 eV) from the best of those, at Γ. Spin–orbit coupling and zero-point motion are left out. Charged cells have Kumagai and Oba's correction, and vertical levels that of Gake et al., both in our own code, with the film's dielectric constants from perturbation theory in r²SCAN, at Γ in one to three of its cells.", "known_error": "In our tests, mostly on vacancies, H and main-group guests in oxides and nitrides, a site's thermodynamic level in HSE06 moved by 0.05 eV in VASP at the same structures (root mean square), by 0.2 in a cell four times as large, and by 0.2 with 60% more starts, which moved a mean of six sites by 0.1. Most hardly moved, and a few by 1 eV or more. Those starts moved HSE06's vertical levels by 0.4 eV, and formation energies in both HSE06 and r²SCAN by 0.2, apart from two sites in Si₃N₄. Where we compared them, HSE06's gaps of such cells lay from about 1.5 eV under measured ones (SiO₂ and AlN) to about 1 over (Nb₂O₅), so whether a level near an edge is in a real film's gap isn't settled.", "check_against_measurements": "In HSE06, eleven vertical levels in amorphous oxides were 0.9 eV from measured absorption, photoemission and detrapping energies (root mean square), which misses our bar of 0.6, though an absorption also has the attraction that these leave out. The error in a change was 1.2 eV, against 2.1 for predicting none. HSE06's thermodynamic levels in two silicate glasses failed against redox potentials in melts: under 80% of pairs were in order, and changes were worse than predicting none. A melt compensates each charge and these cells don't, and the errors follow the defect's charge, by about 1 eV for each unit.", "definitions": "A level is the Fermi level at which two relaxed charges are equal in energy, whatever barrier lies between them. A vertical level keeps the atoms of its first charge, and has no attraction between electron and hole. Each method's edges are its own highest filled and lowest empty levels of the same cell with nothing added. They can be tail states, and they and the film's own traps can lie on the miscoordinated atoms that a fast quench leaves. U is the level at which a charge gains an electron less that at which it loses one. It is given only at sites where every carrier is on or beside the defect, and the spin on the Cu changes in both steps with no bond between anions made or broken, so its mean needn't be the difference of the mean levels. A carrier counts as spread if under about half of it lies in a sphere of 15 atoms' volume. So small a cell can't hold a shallow, hydrogen-like state. A state with no unpaired electron is spin-restricted. Each method has its own state of each charge, which is the lowest that it found, except that one with a spread carrier has to be 0.7 eV lower to count, and one with a carrier trapped elsewhere 0.5 eV. Charges that weren't tried can be lower, as the film itself can trap further carriers. A bond is any contact within 0.45 Å of the covalent radii's sum that no third atom bridges at over 80°. Formation energies have the Fermi level at the method's own valence edge, and exchange atoms with fcc Cu. They leave out what the glass itself gained, where undoing the defect shows a gain. If the Cu held all the change, its formal valence would be the charge. An atom's spin or share is that in its Voronoi cell.", "charges_tried": ["+3", "+2", "+1", "0", "−1"], "site": "4 of 6", "place_angstrom": [11.56, 7.95, 1.93], "the_host_cells_atoms_by_number_of_bonds_in_r2scan": {"O": {"2": 1, "3": 5, "4": 33, "5": 22, "6": 2}, "Sr": {"6": 5, "7": 6, "8": 7, "9": 2, "11": 1}, "Ti": {"5": 8, "6": 13}}, "structure_before_relaxing_made_from_the_r2scan_host": {"lattice_angstrom": [[11.623, 0.086, 0.203], [0.08, 11.155, -0.234], [0.199, -0.234, 11.164]], "positions_angstrom": {"O1": [11.11, 8.14, 3.81], "O2": [3.4, 0.65, 3.55], "O3": [3.21, 3.46, 8.65], "O4": [3.97, 2.57, 1.75], "O5": [3.68, 6.94, 3.27], "O6": [11.49, 10.85, 5.06], "O7": [1.55, 6.43, 5.13], "O8": [6.95, 2.61, 6.33], "O9": [7.47, 6.14, 0.04], "O10": [7.49, 2.05, 10.64], "O11": [10.13, 10.28, 2.56], "O12": [7.24, 10.14, 2.81], "O13": [3.81, 10.5, 0.5], "O14": [6.5, 9.75, 10.36], "O15": [1.1, 6.54, 2.18], "O16": [7.29, 4.49, 8.95], "O17": [10.37, 5.46, 4.07], "O18": [10.84, 2.61, 5.48], "O19": [9.62, 5.87, 9.47], "O20": [6.92, 5.01, 4.86], "O21": [10.44, 7.16, 7.26], "O22": [8.85, 0.82, 4.83], "O23": [1.67, 3.46, 6.58], "O24": [8.97, 4.5, 6.59], "O25": [1.11, 10.82, 2.01], "O26": [4.11, 9.79, 8.97], "O27": [4.5, 1.27, 10.24], "O28": [3.69, 7.41, 7.59], "O29": [6.47, 0.23, 7.85], "O30": [5.44, 8.29, 1.17], "O31": [1.37, 2.44, 2.83], "O32": [5.07, 9.1, 5.41], "O33": [5.28, 3.84, 10.75], "O34": [1.53, -1.08, 10.09], "O35": [9.07, 6.86, 1.97], "O36": [2.56, 4.17, 11.43], "O37": [2.23, 0.94, 8.79], "O38": [6.06, 7.23, 9.67], "O39": [6.73, 4.07, 1.74], "O40": [2.04, 1.56, 0.28], "O41": [11.88, 12.34, 7.32], "O42": [1.95, 9.81, 7.21], "O43": [1.0, 7.49, 8.68], "O44": [10.41, 7.88, -0.2], "O45": [7.34, 1.69, 2.69], "O46": [6.11, 0.27, 5.12], "O47": [1.86, 9.1, 3.93], "O48": [3.98, 2.0, 6.27], "O49": [5.12, 4.59, 7.12], "O50": [0.36, 3.55, 9.21], "O51": [10.92, 9.75, 8.68], "O52": [8.57, 8.22, 9.12], "O53": [8.54, 11.24, 0.61], "O54": [9.89, 2.08, 2.1], "O55": [6.88, 7.75, 4.09], "O56": [3.34, 7.62, 10.31], "O57": [10.95, 5.43, 1.13], "O58": [10.36, 1.29, 10.52], "O59": [9.04, 1.12, 7.44], "O60": [7.16, 6.52, 7.28], "O61": [9.22, 3.81, 11.27], "O62": [7.91, 9.56, 5.97], "O63": [3.8, 4.24, 4.76], "Sr64": [2.61, 4.55, 2.73], "Sr65": [7.93, 8.8, 0.78], "Sr66": [4.36, 5.59, 9.25], "Sr67": [5.87, 0.79, 0.88], "Sr68": [6.24, 6.29, 2.4], "Sr69": [6.28, 8.84, 7.84], "Sr70": [0.44, 8.44, 6.09], "Sr71": [8.75, 7.08, 5.44], "Sr72": [4.78, 6.62, 5.5], "Sr73": [5.73, 2.47, 8.61], "Sr74": [0.3, 2.85, 11.68], "Sr75": [4.07, -0.26, 6.91], "Sr76": [9.58, 3.28, 8.81], "Sr77": [4.07, 9.48, 2.87], "Sr78": [11.09, 10.5, 0.31], "Sr79": [11.42, 5.0, 6.3], "Sr80": [5.34, 2.36, 4.06], "Sr81": [8.9, 3.42, 4.0], "Sr82": [13.21, 1.59, 5.3], "Sr83": [8.6, 10.82, 9.1], "Sr84": [1.09, 6.52, -0.32], "Ti85": [5.09, 8.64, 10.75], "Ti86": [7.66, 6.33, 9.13], "Ti87": [6.98, 4.16, 0.04], "Ti88": [10.41, 7.78, 8.99], "Ti89": [8.44, 0.3, 2.99], "Ti90": [7.17, 4.59, 6.58], "Ti91": [0.86, 10.81, 8.22], "Ti92": [10.32, 1.08, 6.12], "Ti93": [1.6, 2.68, 8.3], "Ti94": [11.67, 9.97, 3.46], "Ti95": [2.65, 8.35, 8.69], "Ti96": [6.72, 9.48, 4.64], "Ti97": [7.35, 0.8, 6.34], "Ti98": [3.55, 3.05, 0.04], "Ti99": [3.61, 3.7, 6.47], "Ti100": [8.92, 1.93, 0.59], "Ti101": [10.75, 6.55, 2.76], "Ti102": [1.93, 7.31, 3.64], "Ti103": [9.43, 5.97, 0.23], "Ti104": [2.33, 1.12, 2.14], "Ti105": [3.28, 11.07, 10.12], "Cu106": [11.56, 7.95, 1.93]}}, "gap_in_hse06_ev": 4.8, "gap_in_r2scan_ev": 3.43, "levels": [{"charges": "+3/+2", "above_valence_edge_in_hse06_ev": 0.87, "below_conduction_edge_in_hse06_ev": 3.93, "above_valence_edge_in_r2scan_ev": 0.56}, {"charges": "+2/+1", "above_valence_edge_in_hse06_ev": 2.55, "below_conduction_edge_in_hse06_ev": 2.25, "above_valence_edge_in_r2scan_ev": 1.71}, {"charges": "+1/0", "above_valence_edge_in_hse06_ev": 4.27, "below_conduction_edge_in_hse06_ev": 0.53, "above_valence_edge_in_r2scan_ev": 3.47}, {"charges": "0/−1", "above_valence_edge_in_hse06_ev": 3.73, "below_conduction_edge_in_hse06_ev": 1.07, "above_valence_edge_in_r2scan_ev": 2.96}, {"charges": "+1/−1", "above_valence_edge_in_hse06_ev": 4.0, "below_conduction_edge_in_hse06_ev": 0.8, "above_valence_edge_in_r2scan_ev": 3.22}], "vertical_levels": [{"from_charge": "+3", "to_charge": "+2", "above_valence_edge_in_hse06_ev": 2.12, "below_conduction_edge_in_hse06_ev": 2.68}, {"from_charge": "+2", "to_charge": "+3", "above_valence_edge_in_hse06_ev": -0.31, "below_conduction_edge_in_hse06_ev": 5.11, "notes_on_hse06": ["Here it lies within the valence band."]}, {"from_charge": "+2", "to_charge": "+1", "above_valence_edge_in_hse06_ev": 4.12, "below_conduction_edge_in_hse06_ev": 0.68}, {"from_charge": "+1", "to_charge": "+2", "above_valence_edge_in_hse06_ev": 0.73, "below_conduction_edge_in_hse06_ev": 4.07}, {"from_charge": "0", "to_charge": "+1", "above_valence_edge_in_hse06_ev": 2.64, "below_conduction_edge_in_hse06_ev": 2.16}, {"from_charge": "0", "to_charge": "−1", "above_valence_edge_in_hse06_ev": 4.81, "below_conduction_edge_in_hse06_ev": -0.02, "notes_on_hse06": ["Here it lies within the conduction band."]}, {"from_charge": "−1", "to_charge": "0", "above_valence_edge_in_hse06_ev": 2.46, "below_conduction_edge_in_hse06_ev": 2.34}], "u_by_charge_in_hse06_ev": {"+2": 1.68, "+1": 1.72, "0": -0.54}, "states_in_hse06": [{"charge": "+3", "unpaired_electrons": 0, "carriers": "on or beside the defect", "lowest_of_the_charges_tried_at_fermi_levels": "below 0.87 eV", "formation_energy_in_r2scan_ev": -3.13, "correction_included_in_hse06_ev": 1.42, "bonds_of_the_added_Cu": "O at 1.80, O at 1.80, O at 1.81, O at 1.87 Å", "other_minima": [{"uncorrected_energy_over_this_in_hse06_ev": 0.77, "unpaired_electrons": 2}], "unpaired_electrons_tried_in_either_method": [0, 2], "starts": {"HSE06": 2, "r²SCAN": 24}, "largest_force_ev_per_angstrom": 0.033, "relaxed_positions_of_atoms_that_moved_over_0.15_angstrom": {"O1": [10.72, 8.23, 3.79], "O3": [3.25, 3.41, 8.9], "O6": [11.52, 10.96, 4.87], "O8": [6.87, 2.66, 6.19], "O12": [7.69, 10.02, 2.85], "O15": [1.01, 6.58, 2.3], "O20": [6.82, 5.25, 4.94], "O21": [10.64, 7.05, 7.32], "O23": [1.71, 3.45, 6.75], "O30": [5.52, 8.41, 1.22], "O32": [5.33, 8.84, 5.21], "O41": [11.75, 12.12, 7.21], "O45": [7.11, 1.54, 2.73], "O47": [1.75, 9.03, 3.84], "O54": [9.68, 2.0, 2.11], "O55": [7.79, 7.98, 3.97], "O59": [8.97, 1.22, 7.34], "O62": [7.94, 9.68, 6.13], "O63": [3.7, 4.11, 4.83], "Sr64": [2.75, 4.53, 2.68], "Sr65": [7.89, 8.81, 0.43], "Sr68": [6.51, 6.43, 2.56], "Sr71": [8.83, 6.99, 5.81], "Sr72": [4.56, 6.5, 5.62], "Sr75": [4.11, -0.38, 6.82], "Sr80": [5.21, 2.24, 4.06], "Sr81": [8.79, 3.53, 4.09], "Sr83": [8.65, 10.74, 8.85], "Ti89": [8.55, 0.61, 2.86], "Ti93": [1.66, 2.72, 8.47], "Ti94": [11.82, 10.05, 3.38], "Ti96": [6.9, 9.55, 4.72], "Ti100": [8.9, 1.93, 0.39], "Cu106": [9.11, 9.0, 3.25]}}, {"charge": "+2", "unpaired_electrons": 1, "carriers": "on or beside the defect", "lowest_of_the_charges_tried_at_fermi_levels": "above 0.87 eV and below 2.55 eV", "formation_energy_in_r2scan_ev": -2.57, "correction_included_in_hse06_ev": 0.73, "bonds_of_the_added_Cu": "O at 1.90, O at 1.93, O at 1.95, O at 2.01, O at 2.38 Å", "atoms_with_most_spin": [{"atom": "Cu106", "spin": 0.66}, {"atom": "O12", "spin": 0.12, "from_the_added_atom_angstrom": 2.0, "bonds": "Ti at 1.92, Cu at 1.95, Ti at 2.05, Sr at 2.68 Å"}], "unpaired_electrons_tried_in_either_method": [1], "starts": {"HSE06": 1, "r²SCAN": 19}, "largest_force_ev_per_angstrom": 0.021, "relaxed_positions_of_atoms_that_moved_over_0.15_angstrom": {"O1": [10.87, 8.17, 3.8], "O6": [11.52, 10.93, 4.91], "O12": [7.58, 10.07, 2.82], "O20": [6.82, 5.16, 4.92], "O21": [10.6, 7.08, 7.31], "O32": [5.26, 8.9, 5.23], "O41": [11.81, 12.2, 7.24], "O45": [7.17, 1.61, 2.74], "O54": [9.72, 1.98, 2.1], "O55": [7.6, 7.91, 4.0], "O62": [7.93, 9.68, 6.08], "O63": [3.71, 4.13, 4.83], "Sr64": [2.76, 4.52, 2.68], "Sr65": [7.87, 8.82, 0.47], "Sr68": [6.45, 6.41, 2.53], "Sr71": [8.81, 6.97, 5.74], "Sr72": [4.6, 6.51, 5.6], "Sr75": [4.11, -0.38, 6.8], "Sr83": [8.65, 10.77, 8.91], "Ti89": [8.52, 0.53, 2.88], "Ti94": [11.79, 10.03, 3.38], "Ti96": [6.87, 9.53, 4.67], "Ti100": [8.9, 1.94, 0.43], "Cu106": [9.08, 8.89, 3.23]}}, {"charge": "+1", "unpaired_electrons": 0, "carriers": "on or beside the defect", "lowest_of_the_charges_tried_at_fermi_levels": "above 2.55 eV and below 4.00 eV", "formation_energy_in_r2scan_ev": -0.86, "correction_included_in_hse06_ev": 0.28, "bonds_of_the_added_Cu": "O at 1.92, O at 1.96, O at 2.15, O at 2.30, Sr at 3.02 Å", "other_minima": [{"uncorrected_energy_over_this_in_hse06_ev": 0.22, "unpaired_electrons": 0}], "unpaired_electrons_tried_in_either_method": [0, 2], "starts": {"HSE06": 2, "r²SCAN": 18}, "largest_force_ev_per_angstrom": 0.018, "relaxed_positions_of_atoms_that_moved_over_0.15_angstrom": {"O1": [11.24, 8.12, 3.71], "O12": [7.16, 10.3, 2.73], "O20": [6.84, 5.17, 4.92], "O32": [5.27, 8.91, 5.2], "O55": [7.54, 7.97, 3.9], "Sr64": [2.76, 4.55, 2.7], "Sr65": [7.86, 8.82, 0.62], "Sr68": [6.39, 6.4, 2.54], "Sr71": [8.76, 6.98, 5.69], "Sr72": [4.53, 6.53, 5.58], "Sr75": [4.13, -0.39, 6.78], "Ti96": [6.87, 9.55, 4.61], "Cu106": [9.21, 8.7, 3.32]}}, {"charge": "0", "unpaired_electrons": 1, "carriers": "on or beside the defect", "formation_energy_in_r2scan_ev": 2.61, "bonds_of_the_added_Cu": "O at 1.88, O at 1.94, Ti at 2.72, Sr at 2.81, Sr at 2.93 Å", "atoms_with_most_spin": [{"atom": "Ti94", "spin": 0.36, "from_the_added_atom_angstrom": 2.6, "bonds": "O at 1.81, O at 1.91, O at 1.91, O at 1.94, O at 2.22 Å"}, {"atom": "Cu106", "spin": 0.25}], "other_minima": [{"uncorrected_energy_over_this_in_hse06_ev": -0.39, "unpaired_electrons": 1, "carriers": "some trapped elsewhere in the film"}], "unpaired_electrons_tried_in_either_method": [1], "starts": {"HSE06": 2, "r²SCAN": 18}, "largest_force_ev_per_angstrom": 0.046, "relaxed_positions_of_atoms_that_moved_over_0.15_angstrom": {"O1": [11.04, 8.0, 3.92], "O2": [3.6, 0.76, 3.42], "O3": [3.19, 3.27, 8.83], "O4": [3.97, 2.54, 1.44], "O7": [1.58, 6.49, 5.33], "O15": [1.12, 6.19, 2.46], "O25": [1.25, 11.1, 2.26], "O28": [3.56, 7.32, 7.6], "O31": [1.61, 2.68, 2.76], "O33": [5.2, 3.83, 10.61], "O36": [2.55, 4.26, 11.3], "O37": [2.26, 0.82, 8.69], "O39": [6.37, 4.18, 1.71], "O40": [1.91, 1.53, 0.2], "O43": [0.91, 7.46, 8.83], "O44": [10.25, 7.84, -0.14], "O45": [7.49, 1.75, 2.58], "O50": [0.35, 3.39, 9.14], "O51": [10.9, 9.7, 8.51], "O54": [10.05, 2.13, 2.01], "O58": [10.17, 1.44, 10.49], "O61": [9.09, 3.86, 11.44], "Sr64": [3.1, 4.63, 2.48], "Sr65": [7.8, 8.87, 0.59], "Sr68": [6.47, 6.42, 2.43], "Sr70": [0.29, 8.48, 6.03], "Sr74": [0.35, 3.07, 11.68], "Sr78": [11.4, 11.3, 0.51], "Sr81": [9.0, 3.32, 4.06], "Sr82": [13.23, 1.64, 5.13], "Sr84": [1.1, 6.79, -0.07], "Ti94": [11.88, 9.98, 3.39], "Ti98": [3.45, 3.11, -0.31], "Ti100": [8.84, 2.05, 0.68], "Ti101": [10.77, 6.47, 2.89], "Ti102": [1.93, 7.18, 3.77], "Ti104": [2.55, 1.38, 2.06], "Cu106": [10.6, 8.77, 1.45]}}, {"charge": "−1", "unpaired_electrons": 0, "carriers": "on or beside the defect", "lowest_of_the_charges_tried_at_fermi_levels": "above 4.00 eV", "formation_energy_in_r2scan_ev": 5.57, "correction_included_in_hse06_ev": -0.06, "bonds_of_the_added_Cu": "O at 1.92, O at 2.43, Ti at 2.50, Ti at 2.69, Sr at 2.76, Sr at 2.80 Å", "other_minima": [{"uncorrected_energy_over_this_in_hse06_ev": 0.05, "unpaired_electrons": 2, "carriers": "some trapped elsewhere in the film"}], "unpaired_electrons_tried_in_either_method": [0, 2], "starts": {"HSE06": 2, "r²SCAN": 18}, "largest_force_ev_per_angstrom": 0.031, "relaxed_positions_of_atoms_that_moved_over_0.15_angstrom": {"O1": [10.99, 8.0, 4.0], "O2": [3.63, 0.75, 3.42], "O3": [3.2, 3.29, 8.82], "O4": [3.98, 2.54, 1.45], "O7": [1.63, 6.49, 5.35], "O10": [7.4, 2.15, 10.71], "O11": [10.18, 10.48, 2.59], "O15": [1.09, 6.08, 2.53], "O25": [1.27, 11.09, 2.3], "O31": [1.62, 2.67, 2.79], "O33": [5.21, 3.84, 10.61], "O39": [6.37, 4.21, 1.69], "O43": [0.96, 7.46, 8.84], "O44": [10.16, 7.87, -0.21], "O45": [7.51, 1.8, 2.58], "O51": [10.92, 9.69, 8.52], "O54": [10.07, 2.19, 2.02], "O57": [10.95, 5.58, 1.07], "O58": [10.18, 1.45, 10.5], "O61": [9.09, 3.88, 11.43], "Sr64": [3.1, 4.6, 2.5], "Sr68": [6.48, 6.44, 2.41], "Sr74": [0.36, 3.1, 11.71], "Sr77": [3.9, 9.5, 2.78], "Sr78": [11.4, 11.33, 0.56], "Sr80": [5.49, 2.36, 4.08], "Sr82": [13.21, 1.57, 5.13], "Sr84": [1.2, 6.69, -0.11], "Ti94": [11.83, 9.9, 3.31], "Ti98": [3.47, 3.1, -0.29], "Ti100": [8.85, 2.08, 0.69], "Ti102": [1.92, 7.16, 3.77], "Ti104": [2.55, 1.36, 2.07], "Cu106": [11.11, 8.67, 1.26]}}]}